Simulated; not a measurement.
{"formula": "Ca3YPu2N6", "space_group": "C2/m", "property": "relaxed structure and formation energy", "method": {"name": "r²SCAN", "program": "dft", "known_error": "On compounds of Pa to Cm in our tests, with or without rVV10, it missed over 50 measured formation enthalpies by 0.07 to 0.08 eV per atom and 147 volumes by 2.2% on average."}, "notes": ["A learned potential took the relaxation's first steps, and DFT finished it. No distortion of lower symmetry was looked for, except any that an order of spins or orbitals brings, so the crystal may be unstable against one.", "The values with spin–orbit coupling rest on a further run, with no atom moved and the spins started along c. All the others leave it out. With Pa to Cm we haven't tested the coupling's effect on the formation energy against measurement, and it can differ much between functionals and between programs.", "The hull is built from a list of measured and predicted phases of these elements, in the same method. Most of those were relaxed by a learned potential and then loosely by DFT, which in a few left the potential's cell as it was.", "In our tests the cohesive energies of 22 transition metals missed by 0.4 eV per atom on average, and a compound carries its elements' errors in proportion.", "In our tests the cohesive energies of Th to Cm missed by up to 1 eV per atom.", "The density takes Pu's mass number as 244.", "The states at the Fermi level are averaged over about 0.1 eV.", "A label such as Ca1 counts that element's sites, in the structure's order.", "Our list of phases has no other structure of this formula, so none was compared.", "A partly filled 5f shell has several states in r²SCAN, and a calculation can end in one that is up to 0.1 eV per atom above the lowest, with another gap and another ranking of the magnetic orders. In our tests, r²SCAN's volumes for metals with moments on plutonium ran from 6% too small to 10% too large.", "The moments on plutonium are the spins alone, without the orbital moment, which opposes the spin and is usually as large or larger. The real moments on plutonium, and their order, may be quite different, and in many such metals they vanish.", "Plutonium has no stable isotope, so this crystal is radioactive.", "DFT can miss strong correlation in the 5f bands of plutonium, so the real states at the Fermi level may be quite different.", "r²SCAN can give a metal moments that are too large, or that the real one lacks, and can choose the wrong order."], "caution": "Some of these results are doubtful; see the notes after them.", "structure": {"cell": {"a": 15.081, "b": 3.483, "c": 6.975, "beta": 103.48}, "sites": [["Ca", "2a", 0, 0, 0], ["Ca", "4i", 0.3345, 0, 0.6671], ["Y", "2c", 0, 0, 0.5], ["Pu", "4i", 0.3352, 0, 0.1708], ["N", "4i", 0.164, 0, 0.6052], ["N", "4i", 0.1754, 0, 0.0636], ["N", "4i", 0.4883, 0, 0.2536]], "relaxed_in": "r²SCAN", "before_relaxation": {"source": "a calculated one from the Alexandria database", "space_group": "C2/m", "cell": {"a": 15.077, "b": 3.502, "c": 6.986, "beta": 103.54}, "sites": [["Ca", "2a", 0, 0, 0], ["Ca", "4i", 0.3338, 0, 0.6674], ["Y", "2c", 0, 0, 0.5], ["Pu", "4i", 0.3344, 0, 0.1703], ["N", "4i", 0.1641, 0, 0.6083], ["N", "4i", 0.1775, 0, 0.0646], ["N", "4i", 0.4866, 0, 0.252]]}}, "values": {"formation_energy_eV_per_atom": -1.476, "energy_above_hull_meV_per_atom": 0, "cohesive_energy_eV_per_atom": 5.27, "band_gap_eV": 0.0, "states_at_fermi_level_per_eV_per_atom": 0.32, "unenhanced_sommerfeld_coefficient_mJ_per_K2_per_mol_of_atoms": 0.74, "density_g_per_cm3": 7.28, "volume_Å3_per_atom": 14.85, "magnetic_order": "ferromagnetic", "kind_of_order_is_decided_in_this_method": false, "net_moment_μB_per_formula_unit": 7.0, "formation_energy_with_spin_orbit_eV_per_atom": -1.518, "band_gap_with_spin_orbit_eV": 0.0, "states_at_fermi_level_with_spin_orbit_per_eV_per_atom": 0.39, "dimensions_of_bonding": 3, "is_polar": false, "nearest_neighbours_Å": {"Pu–N": 2.25, "Y–N": 2.41, "Ca–N": 2.51}, "neighbours": {"Ca1": "6 N (4 at 2.52 and 2 at 2.58 Å) [CaN₆ octahedron, angles 83 to 97°]", "Ca2": "6 N at 2.51 to 2.60 Å [CaN₆ octahedron, angles 84 to 95°]", "Y": "6 N (2 at 2.41 and 4 at 2.42 Å), 4 Pu at 3.44 Å, 6 Ca (4 at 3.46 and 2 at 3.49 Å) and 2 Y at 3.48 Å [YN₆ octahedron, angles 83 to 97°]", "Pu": "6 N at 2.25 to 2.37 Å, 2 Y at 3.44 Å, 6 Ca at 3.46 to 3.51 Å and 4 Pu (2 at 3.48 and 2 at 3.53 Å) [PuN₆ octahedron, angles 83 to 96°]", "N1": "2 Pu at 2.34 Å, 1 Y at 2.41 Å and 3 Ca (1 at 2.51 and 2 at 2.58 Å)", "N2": "3 Pu (1 at 2.35 and 2 at 2.37 Å) and 3 Ca (1 at 2.58 and 2 at 2.59 Å)", "N3": "1 Pu at 2.25 Å, 2 Y at 2.42 Å and 3 Ca (2 at 2.52 and 1 at 2.60 Å)"}, "shortest_distances_of_other_pairs_Å": {"Ca–Ca": 3.46}, "lowest_mixture_of_other_formulas": [{"formula": "CaPuN2", "space_group": "R-3m", "share_of_atoms": 0.5, "formation_energy_eV_per_atom": -1.448, "structure_is_from": "Alexandria"}, {"formula": "Ca3PuN4", "space_group": "I4/mmm", "share_of_atoms": 0.333, "formation_energy_eV_per_atom": -1.268, "structure_is_by_analogy": true}, {"formula": "YN", "space_group": "Fm-3m", "share_of_atoms": 0.167, "formation_energy_eV_per_atom": -1.959, "structure_is_from": "the Materials Project"}], "energy_above_that_mixture_meV_per_atom": -2}, "notes_on_the_results": {"notes": ["Through its 6 N, Ca1 shares edges with 6 Ca, 2 Y and 4 Pu, and corners with 4 Y and 2 Pu. Through its 6 N, Ca2 shares edges with 6 Ca, 2 Y and 4 Pu, and corners with 1 Y and 5 Pu. Through its 6 N, Y shares edges with 6 Ca, 2 Y and 4 Pu, and corners with 6 Ca. Through its 6 N, Pu shares edges with 6 Ca, 2 Y and 4 Pu, and corners with 6 Ca.", "The formation energy is relative to fcc Ca, hcp Y (ferromagnetic in r²SCAN, unlike the real metal; the moments lower that metal by about 40 meV per Y atom), distorted δ-Pu (not its usual form, antiferromagnetic in r²SCAN, unlike the real metal) and N₂ molecules.", "The magnetic order is undecided, since the lowest states are too close to rank with confidence."]}, "run_times": {"relaxation_and_ground_state": ["The learned potential PET-OMat, first guess at the structure, which DFT may not use (12 atoms): 13 s on 4 vCPUs (AMD EPYC).", "r²SCAN single point (12 atoms, 60 k-points, spin-polarised): 1.8 min on 4 vCPUs (Intel Xeon).", "r²SCAN single point, 20 runs (spin-polarised): from 19 s (24 atoms, 144 k-points, light settings) to 6.1 min (24 atoms, 120 k-points) on 16 vCPUs, summing to 37 min.", "r²SCAN single point (24 atoms, 245 k-points, spin-polarised): 7.4 min on 32 vCPUs (Intel Xeon).", "r²SCAN relaxation, 3 runs (spin-polarised): from 3.2 min (12 atoms, 240 k-points, 8 steps) to 11 min (24 atoms, 120 k-points, 11 steps) on 16 vCPUs, summing to 24 min.", "r²SCAN single point with band energies, 2 runs (12 atoms, 600 k-points, spin-polarised): 44 s (bands at 348 k-points) and 87 s (bands at 11 k-points) on 16 vCPUs.", "r²SCAN single point with density of states (12 atoms, 120 k-points, 960-point k-mesh for the density of states, spin-polarised): 29 s on 16 vCPUs (Intel Xeon).", "r²SCAN+SOC single point with density of states (12 atoms, 120 k-points, 960-point k-mesh for the density of states): 5.5 min on 16 vCPUs (Intel Xeon).", "Together these used 23 vCPU-hours."]}}